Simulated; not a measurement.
{"formula": "Ru2B3", "space_group": "P6_3/mmc", "property": "Bader charges", "method": {"name": "r²SCAN, with Bader's analysis of the density", "program": "our DFT code", "known_error": "In our tests on over 100 crystals, our DFT code's and VASP's mean charges of an element differed by 0.01 e in the median, and by about 0.3 e at most, in perchlorates, where our DFT code's match a calculation with all the electrons."}, "notes": ["A Bader charge is not an oxidation state: in a salt it's usually smaller, and in an alloy it also counts how the atoms share the space.", "Our own script averages the atoms' charges, and gives any maximum of the density on a bond between two like atoms of a non-metal or metalloid to those atoms.", "Electrons between the atoms, as in an electride, count as an atom's unless the density has a maximum there."], "structure": {"cell": {"a": 2.907, "c": 12.769}, "sites": [["Ru", "4f", "1/3", "2/3", 0.64], ["B", "2c", "1/3", "2/3", 0.25], ["B", "4f", "1/3", "2/3", 0.0307]], "relaxed_in": "r²SCAN", "starting_structure": "a measured one from the Crystallography Open Database"}, "values": {"mean_charges_e": {"Ru": 0.07, "B": -0.05}, "mean_basin_volumes_Å3": {"Ru": 13.0, "B": 6.9}}, "ground_state": {"method": "r²SCAN", "program": "our DFT code", "energy_above_hull_meV_per_atom": 0, "magnetic_order": "none"}, "run_times": {"this_property": ["Our DFT code, r²SCAN single point with Bader charges (10 atoms, 1,156 k-points): 33 s on 4 vCPUs (Intel Xeon)."]}}